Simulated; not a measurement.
{"formula": "SrCu2SiP", "space_group": "I4mm", "property": "relaxed structure and formation energy", "method": {"name": "r²SCAN", "program": "dft", "known_error": "On compounds other than oxides and halides in our tests, it missed measured formation enthalpies by 0.06 eV per atom and volumes by 1.6% on average. Its competing phases and elements may have used any of our builds. Put on one zero, their energies agreed within 0.13 meV per atom in nine of ten, but about one magnetic run in fifty ended in another state."}, "notes": ["A learned potential took the relaxation's first steps, and DFT finished it. No distortion of lower symmetry was looked for, except any that an order of spins or orbitals brings, so the crystal may be unstable against one.", "The hull is built from a list of measured and predicted phases of these elements, in the same method. Most of those were relaxed by a learned potential and then loosely by DFT, which in a few left the potential's cell as it was.", "In our tests the cohesive energies of 22 transition metals missed by 0.4 eV per atom on average, and a compound carries its elements' errors in proportion.", "The states at the Fermi level are averaged over about 0.1 eV.", "Our list of phases has no other structure of this formula, so none was compared."], "values": {"formation_energy_eV_per_atom": -0.55, "energy_above_hull_meV_per_atom": 69, "cohesive_energy_eV_per_atom": 4.08, "band_gap_eV": 0.0, "states_at_fermi_level_per_eV_per_atom": 0.22, "unenhanced_sommerfeld_coefficient_mJ_per_K2_per_mol_of_atoms": 0.53, "density_g_per_cm3": 5.39, "volume_Å3_per_atom": 16.86, "magnetic_order": "none", "dimensions_of_bonding": 3, "is_polar": true, "nearest_neighbours_Å": {"Si–P": 2.36, "Cu–Si": 2.4, "Sr–P": 3.12}, "neighbours": {"Sr": "4 P at 3.12 Å [SrP₄, all to one side, with angles of 83 and 139°; 1 more P at 3.85 Å]", "Cu": "2 Si at 2.40 Å, 2 P at 2.47 Å and 4 Cu at 2.92 Å", "Si": "1 P at 2.36 Å and 4 Cu at 2.40 Å", "P": "1 Si at 2.36 Å, 4 Cu at 2.47 Å and 4 Sr at 3.12 Å"}, "shortest_distances_of_other_pairs_Å": {"Sr–Si": 3.18, "Sr–Cu": 3.21}, "lowest_mixture_of_other_formulas": [{"formula": "SrCu9Si4", "space_group": "I4/mcm", "share_of_atoms": 0.442, "formation_energy_eV_per_atom": -0.243, "structure_is_from": "the Materials Project"}, {"formula": "Sr3Si2P4", "space_group": "C2/c", "share_of_atoms": 0.284, "formation_energy_eV_per_atom": -1.038, "structure_is_by_analogy": true}, {"formula": "SrCuP", "space_group": "P6_3/mmc", "share_of_atoms": 0.221, "formation_energy_eV_per_atom": -0.958, "structure_is_from": "the Materials Project"}, {"formula": "Cu4Si", "space_group": "P2_13", "share_of_atoms": 0.053, "formation_energy_eV_per_atom": -0.081, "structure_is_from": "our own calculations"}], "energy_above_that_mixture_meV_per_atom": 69}, "structure": {"cell": {"a": 4.128, "c": 9.894}, "sites": [["Sr", "2a", 0, 0, 0], ["Cu", "4b", 0, 0.5, 0.2486], ["Si", "2a", 0, 0, 0.3726], ["P", "2a", 0, 0, 0.6114]], "relaxed_in": "r²SCAN", "before_relaxation": {"source": "a calculated one from the Open Quantum Materials Database", "space_group": "I4mm", "cell": {"a": 4.135, "c": 9.9}, "sites": [["Sr", "2a", 0, 0, 0], ["Cu", "4b", 0, 0.5, 0.2493], ["Si", "2a", 0, 0, 0.375], ["P", "2a", 0, 0, 0.6132]]}}, "notes_on_the_results": {"notes": ["Through its 4 P, Sr shares edges with 4 Sr, and corners with 4 Sr (Sr–P–Sr 139°). That count leaves out Cu and Si.", "The formation energy is relative to fcc Sr (ferromagnetic in r²SCAN, unlike the real metal; the moments lower that metal by about 8 meV per Sr atom), fcc Cu, diamond Si and black P (measured enthalpies usually start from red P or else from white P, which lies higher).", "No lower state came from starting with parallel spins."]}, "run_times": {"relaxation_and_ground_state": ["The learned potential PET-MAD, first guess at the structure, which DFT may not use (5 atoms): 13 s on 4 vCPUs (AMD EPYC).", "r²SCAN single point, 5 runs (5 atoms): from 7 s (400 k-points, light settings) to 17 s (1,125 k-points) on 4 vCPUs (AMD EPYC), summing to 50 s.", "r²SCAN relaxation (5 atoms, 512 k-points, 5 steps): 18 s on 4 vCPUs (AMD EPYC).", "r²SCAN single point with band energies (5 atoms, 512 k-points, bands at 284 k-points): 22 s on 4 vCPUs (AMD EPYC).", "Together these used 6.9 vCPU-minutes."]}}